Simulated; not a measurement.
{"formula": "CrPdPt2", "space_group": "P4/mmm", "property": "electric field gradients and quadrupole couplings", "method": {"name": "r²SCAN", "program": "our DFT code", "known_error": "These runs use our DFT code's usual PAW data, as the ground state did."}, "notes": ["The gradients are for atoms at rest. Vzz is the tensor's principal value of largest size. A coupling is the size of eQVzz/h, for the isotope's tabulated quadrupole moment Q (Stone, IAEA, INDC(NDS)-0833, 2021).", "Spin–orbit coupling is left out, which can move the gradients at and beside Pt. In our tests it moved some heavy elements' by next to nothing, and Bi's in Bi₂Se₃ by over half.", "We haven't compared a gradient at Pt with measurement, so the known error doesn't cover it.", "The gradients are those of the magnetic state, whose order, uneven filling of the orbitals or slight distortion can give a site a gradient or an asymmetry that the structure's symmetry forbids. Where it makes a site's atoms differ, the largest is given. An NQR line leaves out the hyperfine field of that order, which would split it.", "The remaining notes are on the crystal's structure and ground state.", "r²SCAN puts the magnetic metals Cr, Fe and Co too low in energy beside many of their compounds, so one that has been made can seem unstable, most of all where that element is among its competing phases.", "r²SCAN can give a metal moments that are too large, or that the real one lacks, and can choose the wrong order."], "caution": "Some of these results are doubtful; see the notes after them.", "structure": {"cell": {"a": 3.898, "c": 3.904}, "sites": [["Cr", "1a", 0, 0, 0], ["Pd", "1c", 0.5, 0.5, 0], ["Pt", "2e", 0, 0.5, 0.5]], "relaxed_in": "r²SCAN", "starting_structure": "a calculated one from the Alexandria database"}, "values": {"sites": {"Cr": {"Vzz_1e21_V_per_m2": 0.03}, "Pd": {"Vzz_1e21_V_per_m2": -2.9, "asymmetry": 0.0, "isotope": "105Pd", "quadrupole_coupling_size_MHz": 46.3, "highest_NQR_line_MHz": 13.9}, "Pt": {"Vzz_1e21_V_per_m2": -6.26, "asymmetry": 0.14, "Vzz_axis": "at right angles to c"}}}, "ground_state": {"method": "r²SCAN", "program": "our DFT code", "energy_above_hull_meV_per_atom": 24, "magnetic_order": "antiferromagnetic"}, "notes_on_the_results": {"notes": ["Among the atoms of Pt, Vzz lies along 2 different directions.", "By Löwdin's projections in our DFT code, Pt's d orbitals hold 9.01 electrons, and dxy + dx²−y² − (dxz + dyz)/2 − dz² is +0.05, with z along the axis of Vzz. These counts move charge from anions to cations, so they compare only between sites with like neighbours, and to about 0.03 electron. A positive imbalance makes Vzz more positive, but uneven p orbitals, which aren't counted, often outweigh it.", "The gradient at Pd and Pt is what is left of large parts that cancel. In our repeats of gradients over 0.3 × 10²¹ V/m² that passed our other checks, our DFT code's and VASP's sizes differed by over a quarter at 3 of 36 sites of Pd.", "At Cr and Pd, a coarser mesh of k-points may change the gradient by up to a quarter, or by 0.04 × 10²¹ V/m² where it is small.", "At Cr the asymmetry comes out as 0.00, and 53Cr's coupling and highest NQR line as 0.102 and 0.051 MHz. Only Vzz is given as a value, and it shows only that the gradient is near zero, since in a metal so small a one may be mostly the k-mesh's noise."]}, "run_times": {"this_property": ["Our DFT code, r²SCAN single point with electric field gradients (8 atoms, 15×15×15 k-mesh, spin-polarised): 40 s on 16 vCPUs (Intel Xeon).", "Our DFT code, r²SCAN single point with electric field gradients on a coarser k-mesh as a check (8 atoms, 12×12×12 k-mesh, spin-polarised): 93 s on 4 vCPUs (Intel Xeon).", "Our DFT code, r²SCAN single point (8 atoms, 9×9×9 k-mesh, spin-polarised): 50 s on 4 vCPUs (AMD EPYC).", "Together these used 20 vCPU-minutes."]}}